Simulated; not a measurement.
{"formula": "CaTe2O5", "space_group": "P2_1/c", "property": "point defect", "of": {"defect": "Cl on O's site", "site": ["O", "4e", 0.4779, 0.6066, 0.0909]}, "method": {"name": "r²SCAN supercell at one k-point, searched from several starting structures in PBEsol, relaxed in VASP, given its energies by single points in our DFT code, corrected for its size, and set against HSE06's band edges", "program": "VASP 6.6.1 for the supercells' structures, with our DFT code for their energies, our DFT code for the band edges and the permittivity, and pydefect 0.10.1 for the correction", "known_error": "Twenty donors' levels were 0.15 eV from measured ones on average, but the seven deeper than 0.1 eV were 0.4 off and the worst 1.4; formation energies were 0.5 eV off for Schottky and Frenkel pairs, nearly all in halides, and a like calculation of neutral oxygen vacancies was 0.8 eV off. All those tests but the oxygen vacancies' had VASP's energies for the supercells, and not our DFT code's. The cells weren't relaxed again in our DFT code, which would usually change the energies only slightly. A capture's relaxation and emission peak are more sensitive to that."}, "notes": ["The remaining notes are on the crystal's structure and ground state.", "The gap in r²SCAN is typically 20 to 30% too narrow, by our tests."], "caution": "Some of these results are doubtful; see the notes after them.", "values": {"host_band_gap_eV": 4.72, "stable_charges": [1, 0, -1], "transition_levels": [{"charges": "+1/0", "above_valence_band_eV": 2.59, "below_conduction_band_eV": 2.12}, {"charges": "0/-1", "above_valence_band_eV": 3.01, "below_conduction_band_eV": 1.7}], "formation_energy_with_fermi_level_at_valence_band_top_eV": {"+1": -1.43, "0": 1.16, "-1": 4.18}, "formation_energy_with_fermi_level_in_mid_gap_eV": 0.93, "growth_for_these_energies": {"favours_the_defect": "most", "chemical_potentials_from_elements_at_0_K_eV": {"Cl": -1.2, "O": -1.62}, "in_equilibrium_with": ["Cl₂ gas at 1000 K and 1 bar", "elemental Te", "solid Ca₄Te₃O₈Cl₄ (structure by analogy)"]}, "unpaired_electrons": {"+1": 0, "0": 1, "-1": 0}, "capture_of_a_carrier": {"charge_before": 0, "captures": "hole", "zero_phonon_line_eV": 2.59, "relaxation_energy_eV": 1.2, "mean_phonon_energy_meV": 44, "huang_rhys_factor": 27.4, "classical_barrier_to_nonradiative_capture_eV": 0.4, "emission_peak_if_radiative_eV": 1.39, "emission_width_at_300_K_eV": 0.65}}, "structure": {"cell": {"a": 9.469, "b": 5.735, "c": 11.093, "beta": 114.76}, "sites": [["Ca", "4e", 0.0221, 0.2012, 0.1396], ["Te", "4e", 0.2612, 0.6809, 0.2215], ["Te", "4e", 0.3492, 0.143, 0.4901], ["O", "4e", 0.1171, 0.6428, 0.5866], ["O", "4e", 0.1391, 0.511, 0.2855], ["O", "4e", 0.2043, 0.522, 0.8453], ["O", "4e", 0.2253, 0.0883, 0.5977], ["O", "4e", 0.4779, 0.6066, 0.0909]], "relaxed_in": "r²SCAN", "starting_structure": "a measured one from the Crystallography Open Database"}, "ground_state": {"method": "r²SCAN", "program": "our DFT code", "energy_above_hull_meV_per_atom": 0, "magnetic_order": "none"}, "notes_on_the_results": {"notes": ["Charges from +1 to −1 were calculated, in a supercell of 64 atoms whose images lie 11.1 Å apart. There, at one mean-value k-point, away from Γ, VASP relaxed 14 defect structures with PBEsol, and then, with r²SCAN, the best at each charge that the defect held. A relaxation stops, often at its first step in the second functional, once it is predicted to gain under 4 meV more in the first or 8 meV in the second, and that gain is counted. One that runs out of steps may have up to 50 meV left. The size correction (after Kumagai and Oba) uses a static permittivity of 8.5 to 19.4 by axis. Of three sites it is on the one that is lowest at a charge of +1, by 0.47 and 0.55 eV in PBEsol. Its other charges were started only there, and on another site its levels may differ. Of the five sites that O has, only three were calculated.", "Aligned by the mean electrostatic potential, HSE06's valence-band top lies 0.56 eV below r²SCAN's, and its conduction-band bottom 0.28 eV above r²SCAN's, whose gap is 3.87 eV with the supercell's settings. These values leave out spin–orbit coupling, which hardly changes the ground state's gap. Unless it is said below, a deep level stays put while those edges move, so its depth changes by that edge's shift.", "The formation energies and levels are from single points in our DFT code with r²SCAN, at the same k-point, on the structures that VASP relaxed: the perfect cell's and the defect's at charges of +1, 0 and −1. The elements' energies are our DFT code's too, as the chemical potentials are. The structures, the spins, the orbitals that decide which states count and the relaxation that follows a capture are VASP's. So are r²SCAN's own gap and band edges above, and the energy by which the perfect crystal traps a carrier, which therefore compares only roughly with the energies here.", "At a charge of +1, it has 3 Te at 2.70 to 3.14 Å and 2 O at 3.05 to 3.17 Å, where O had 3 Te at 1.91 to 3.00 Å and 2 O at 2.54 to 2.67 Å (of which 1 Te is now 3.44 Å away), and lies 1.3 Å off the site. At a charge of 0, with one unpaired electron and 59% of the atoms' spin on one Te, it has 4 Te at 2.80 to 3.18 Å and 3 O at 3.25 to 3.40 Å, where O had 3 Te at 1.91 to 3.00 Å and 2 O at 2.54 to 2.67 Å, and lies 1.3 Å off the site. At a charge of −1, it has 5 Te at 2.87 to 3.44 Å and 4 O at 3.32 to 3.42 Å, where O had 3 Te at 1.91 to 3.00 Å and 1 O at 2.67 Å, and lies 1.7 Å off the site.", "At a charge of 0 the defect can capture a hole from the valence-band top, which frees 2.59 eV. The atoms then move, by 6.2 amu^½ Å in mass-weighted distance, and give 1.20 eV to phonons, so the emission peaks at 1.39 eV. Of that relaxation, 0.37 eV is the correction for the cell's size, mostly for the ions' polarisation beyond it. The motion and its forces are only those within the cell. By the forces that set off that motion, the phonons' mean energy is 44 meV, and so the Huang–Rhys factor is 27. That makes the band 0.54 eV wide at half its height in the cold, and 0.65 eV at 300 K. The two states' parabolas cross 0.40 eV up, which is the classical barrier to capture without light. Any error in HSE06's gap passes into these energies. Stiff modes rule the phonons' mean energy, so the Huang–Rhys factor is a lower bound. The hole is taken from its band's edge, though by this method it first traps itself in this crystal, by 0.78 eV, which would lower the zero-phonon line by as much. In our tests in GaN, this method's emission peaks were 0.15 to 0.9 eV too low.", "Cl₂ and O₂ are taken as no richer than at 1000 K and 1 bar, and all else is at 0 K. With the Fermi level less than 1.43 eV above the valence-band top, or less than 0.54 eV below the conduction-band bottom, its energy is below zero, so it would form until it had pushed the Fermi level back.", "Only the nearest neighbours are listed, so longer bonds may be left out. HSE06 often makes so wide a gap too narrow, by a few tenths of an eV or, in the widest, by over 2 eV, so levels may lie further from one edge or both than is given, and one just inside the true gap may be missed. The edges' error also passes into the formation energies of charged states, and of those with a shallow or localised carrier."]}, "run_times": {"this_property": ["Our DFT code, r²SCAN single point (32 atoms, 16 k-points): 23 s on 4 vCPUs (Intel Xeon 6975P-C).", "Our DFT code, HSE06 single point with band energies (32 atoms, 12 k-points, bands at 1 k-point): 3.1 min on 16 vCPUs (AMD EPYC).", "Our DFT code, r²SCAN single point with band energies (32 atoms, 45 k-points, bands at 4 k-points): 37 s on 16 vCPUs (Intel Xeon).", "Our DFT code, r²SCAN DFPT Γ-point phonons, permittivity and Born charges with their ground state (32 atoms, 16 k-points, further k-points of its own for the field's response): 2.4 min on 16 vCPUs (Intel Xeon).", "pydefect, finite-size charge corrections, 15 runs: 2 to 3 s each on 4 vCPUs (AMD EPYC), summing to 34 s.", "Our DFT code, r²SCAN single point, 4 runs (64 atoms, 1 k-point): from 21 s to 81 s (both of those: charged cell) on 4 vCPUs (Intel Xeon), summing to 3.2 min.", "Its runs, timed or not, include those on the perfect crystal, and any on an element, but not those behind its hull of competing phases."]}}